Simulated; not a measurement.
{"formula": "KLiPb2Br6", "space_group": "R3", "property": "orbital make-up of the electronic states", "method": {"name": "r²SCAN+rVV10, with Löwdin's projections of the states", "program": "our DFT code", "known_error": "In our tests on 61 crystals, our DFT code and VASP agreed within 0.05 eV on a centre and 1 point on a share nine times in ten, but another choice of orbitals often changes a share by 10 to 60% of itself, and typically moves a centre by 0.1 eV, or by 0.3 for an early metal's d and 0.7 for a metal's p."}, "notes": ["Our DFT code projects the states on free atoms' orbitals, made orthogonal by Löwdin's method, and our own script averages over energy, so counts and shares are approximate.", "A shell's centre is the mean energy of the middle 80% of its filled states, over all its element's atoms, and its marks are the means around their 10% and 90% points. Its count includes its share of the bonds, so a formally empty shell has one too.", "Energies are from the valence-band top, and states are counted down to −17 eV. A shell may have gaps between its marks, so its centre is a mean and needn't be a level. Weight in a distant band can pull a mark far out, and the centre too.", "The shares of the highest filled and the lowest empty state are means over any states that are degenerate with them. Those within 0.3 eV can differ, since a flatter band nearby can outweigh that state.", "The rest of the states lies in shells that aren't named, such as most elements' outer s, or in no orbital, as between the atoms. Most metals' empty p shells aren't projected on, so their neighbours' counts and shares take in part of that weight.", "These states are calculated without spin–orbit coupling, which would split Br 4p and Pb 6p.", "The remaining notes are on the crystal's structure and ground state.", "Without spin–orbit coupling, the gap in r²SCAN+rVV10 of a halide of Tl or Pb is typically about 10% too narrow.", "With spin–orbit coupling a gap in r²SCAN+rVV10 is usually too narrow, so it needn't be nearer the real one than the gap without."], "values": {"filled_shells": {"K 3p": {"electrons_per_atom": 6.0, "centre_eV": -12.38, "lower_mark_eV": -12.5, "upper_mark_eV": -12.3}, "Pb 6s": {"electrons_per_atom": 2.0, "centre_eV": -6.67, "lower_mark_eV": -8.0, "upper_mark_eV": -0.9}, "Pb 6p": {"electrons_per_atom": 1.4, "centre_eV": null, "lower_mark_eV": null, "upper_mark_eV": -1.8}, "Br 4p": {"electrons_per_atom": 5.5, "centre_eV": -1.81, "lower_mark_eV": -3.0, "upper_mark_eV": -0.9}}, "shares_within_0.3_eV_of_the_valence_band_top_percent": {"Br 4p": 76, "Pb 6s": 21, "Pb 6p": 2, "the rest": 1}, "shares_within_0.3_eV_of_the_conduction_band_bottom_percent": {"Pb 6p": 78, "Br 4p": 10, "the rest": 12}, "shares_of_the_highest_filled_state_percent": {"Br 4p": 75, "Pb 6s": 23, "Pb 6p": 1, "the rest": 1}, "shares_of_the_lowest_empty_state_percent": {"Pb 6p": 79, "Br 4p": 8, "the rest": 13}}, "structure": {"cell": {"a": 7.549, "c": 20.237}, "sites": [["K", "3a", 0, 0, 0], ["Li", "3a", 0, 0, 0.4875], ["Pb", "3a", 0, 0, 0.2928], ["Pb", "3a", 0, 0, 0.8036], ["Br", "9b", 0.0086, 0.363, 0.2262], ["Br", "9b", 0.0221, 0.7255, 0.3988]], "relaxed_in": "r²SCAN+rVV10", "starting_structure": "a calculated one from the Alexandria database"}, "ground_state": {"method": "r²SCAN+rVV10", "program": "our DFT code", "energy_above_hull_meV_per_atom": 63, "magnetic_order": "none"}, "notes_on_the_results": {"notes": ["Part of Pb 6p lies far down, among the s bands, which pull its lower mark down to −14.0 eV, and can pull its centre too, which comes out at −3.87 eV, so neither is given as a value.", "The highest energy at which K 3p holds most of the states is −12.34 eV, and the next band begins 4.40 eV above that."]}, "run_times": {"this_property": ["Our DFT code, r²SCAN+rVV10 single point with density of states (10 atoms, 4×4×4 k-mesh, 9×9×9 k-mesh for the density of states): 22 s on 16 vCPUs (AMD EPYC)."]}}